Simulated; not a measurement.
{"series": "Light atoms in amorphous Ta₄N", "what_changes": "the guest", "about": "These values are gathered from the members' own records, and the series may have further members that aren't given here. A pair of members is compared in the methods that have both. The methods disagree on it if two put it in opposite orders, each by more than any stated margin, and it's otherwise too close to tell if one is within that margin. Signs are counted likewise. A percentage is null where the mean size is within the margin. Agreement between methods doesn't show that they're right.", "quantities": [{"quantity": "the solution energy at a cell's lowest site, from the element's gas (or diamond, or α-boron), in eV", "methods_and_checks": ["Plane-wave PAW DFT in VASP 6.6.1, as means over periodic cells of 100 to 120 atoms that learned potentials quenched. The learned potential PET-MAD-S 1.6 mapped the guest's sites and hops. r²SCAN chose among them, and relaxed the lowest site and the highest saddle. PBEsol and RPBE are single points on those structures, scaled to their own volumes of the host, and may themselves prefer others. No value includes vibrations, and the search can miss a lower site or chain. Between the cells of one glass, the activation energy of diffusion has a standard deviation of about 15%. The solution energy's is 0.06 eV for H in alloys and 0.2 eV in nitrides and carbides (of a typical 0.4 eV), 0.2 to 0.3 eV for N, O and F (about 10%), 0.3 to 0.4 eV for B, C and Cl (35 to 50%), and 0.2, 0.45 and 0.7 eV for He, S and Ar (about 20%). Br's is 0.7 eV, as large as its typical value. A smaller difference between two hosts may be chance. This sort of case hasn't been checked against measurements. For H in metallic glasses, the same calculation mostly gave barriers that were too high, by 30 to 80%, and too low a D."], "members": [{"member": "H", "r²SCAN": -0.56, "PBEsol": -0.66, "RPBE": -0.36}, {"member": "C", "note": "Its record lists doubts.", "r²SCAN": -1.69, "PBEsol": -1.6, "RPBE": -1.52}, {"member": "N", "note": "The chain is one on which the added N atom itself travels. Trading places with the host's own N wasn't searched, and may be easier. Its record lists doubts.", "r²SCAN": -2.84, "PBEsol": -2.94, "RPBE": -2.16}, {"member": "O", "note": "Its record lists doubts.", "r²SCAN": -4.36, "PBEsol": -4.17, "RPBE": -3.6}, {"member": "F", "note": "Its record lists doubts.", "r²SCAN": -3.34, "PBEsol": -2.98, "RPBE": -2.65}, {"member": "Cl", "note": "Its record lists doubts.", "r²SCAN": -0.53, "PBEsol": -0.55, "RPBE": 0.1}], "agreement": {"margin": 0.05, "all methods": {"on_each_member's_sign": {"agree": 5, "disagree": 1}, "on_each_pair's_order": {"agree": 13, "disagree": 0, "too_close_to_tell": 2}}, "PBEsol against r²SCAN": {"on_each_member's_sign": {"agree": 6, "disagree": 0}, "on_each_pair's_order": {"agree": 13, "disagree": 0, "too_close_to_tell": 2}, "mean_difference": 0.07, "mean_absolute_difference_as_percent_of_the_mean_size": 6.5, "mean_absolute_difference_in_changes_between_members_as_percent_of_their_mean_size": 11.5}, "RPBE against r²SCAN": {"on_each_member's_sign": {"agree": 5, "disagree": 1}, "on_each_pair's_order": {"agree": 14, "disagree": 0, "too_close_to_tell": 1}, "mean_difference": 0.522, "mean_absolute_difference_as_percent_of_the_mean_size": 23.5, "mean_absolute_difference_in_changes_between_members_as_percent_of_their_mean_size": 15.6}}}, {"quantity": "the activation energy of permeation: the highest saddle on the lowest endless chain, from the element's gas (or diamond, or α-boron), in eV", "methods_and_checks": ["Plane-wave PAW DFT in VASP 6.6.1, as means over periodic cells of 100 to 120 atoms that learned potentials quenched. The learned potential PET-MAD-S 1.6 mapped the guest's sites and hops. r²SCAN chose among them, and relaxed the lowest site and the highest saddle. PBEsol and RPBE are single points on those structures, scaled to their own volumes of the host, and may themselves prefer others. No value includes vibrations, and the search can miss a lower site or chain. Between the cells of one glass, the activation energy of diffusion has a standard deviation of about 15%. The solution energy's is 0.06 eV for H in alloys and 0.2 eV in nitrides and carbides (of a typical 0.4 eV), 0.2 to 0.3 eV for N, O and F (about 10%), 0.3 to 0.4 eV for B, C and Cl (35 to 50%), and 0.2, 0.45 and 0.7 eV for He, S and Ar (about 20%). Br's is 0.7 eV, as large as its typical value. A smaller difference between two hosts may be chance. This sort of case hasn't been checked against measurements. For H in metallic glasses, the same calculation mostly gave barriers that were too high, by 30 to 80%, and too low a D."], "members": [{"member": "H", "r²SCAN": 0.11, "PBEsol": 0.0, "RPBE": 0.27}, {"member": "C", "note": "Its record lists doubts.", "r²SCAN": 0.81, "PBEsol": 0.9, "RPBE": 0.79}, {"member": "N", "note": "The chain is one on which the added N atom itself travels. Trading places with the host's own N wasn't searched, and may be easier. Its record lists doubts.", "r²SCAN": -0.67, "PBEsol": -0.78, "RPBE": -0.17}, {"member": "O", "note": "Its record lists doubts.", "r²SCAN": -2.31, "PBEsol": -2.25, "RPBE": -1.74}, {"member": "F", "note": "Its record lists doubts.", "r²SCAN": -1.18, "PBEsol": -0.93, "RPBE": -0.58}, {"member": "Cl", "note": "Its record lists doubts.", "r²SCAN": 2.47, "PBEsol": 2.15, "RPBE": 2.82}], "agreement": {"margin": 0.05, "all methods": {"on_each_member's_sign": {"agree": 5, "disagree": 0, "too_close_to_tell": 1}, "on_each_pair's_order": {"agree": 15, "disagree": 0}}, "PBEsol against r²SCAN": {"on_each_member's_sign": {"agree": 5, "disagree": 0, "too_close_to_tell": 1}, "on_each_pair's_order": {"agree": 15, "disagree": 0}, "mean_difference": -0.0233, "mean_absolute_difference_as_percent_of_the_mean_size": 12.5, "mean_absolute_difference_in_changes_between_members_as_percent_of_their_mean_size": 11.8}, "RPBE against r²SCAN": {"on_each_member's_sign": {"agree": 6, "disagree": 0}, "on_each_pair's_order": {"agree": 15, "disagree": 0}, "mean_difference": 0.36, "mean_absolute_difference_as_percent_of_the_mean_size": 29.1, "mean_absolute_difference_in_changes_between_members_as_percent_of_their_mean_size": 14.6}}}, {"quantity": "the activation energy of diffusion: the highest saddle on the lowest endless chain, over the lowest site, in eV", "methods_and_checks": ["Plane-wave PAW DFT in VASP 6.6.1, as means over periodic cells of 100 to 120 atoms that learned potentials quenched. The learned potential PET-MAD-S 1.6 mapped the guest's sites and hops. r²SCAN chose among them, and relaxed the lowest site and the highest saddle. PBEsol and RPBE are single points on those structures, scaled to their own volumes of the host, and may themselves prefer others. No value includes vibrations, and the search can miss a lower site or chain. Between the cells of one glass, the activation energy of diffusion has a standard deviation of about 15%. The solution energy's is 0.06 eV for H in alloys and 0.2 eV in nitrides and carbides (of a typical 0.4 eV), 0.2 to 0.3 eV for N, O and F (about 10%), 0.3 to 0.4 eV for B, C and Cl (35 to 50%), and 0.2, 0.45 and 0.7 eV for He, S and Ar (about 20%). Br's is 0.7 eV, as large as its typical value. A smaller difference between two hosts may be chance. This sort of case hasn't been checked against measurements. For H in metallic glasses, the same calculation mostly gave barriers that were too high, by 30 to 80%, and too low a D."], "members": [{"member": "H", "r²SCAN": 0.68, "PBEsol": 0.67, "RPBE": 0.63}, {"member": "C", "note": "Its record lists doubts.", "r²SCAN": 2.51, "PBEsol": 2.51, "RPBE": 2.31}, {"member": "N", "note": "The chain is one on which the added N atom itself travels. Trading places with the host's own N wasn't searched, and may be easier. Its record lists doubts.", "r²SCAN": 2.17, "PBEsol": 2.17, "RPBE": 1.99}, {"member": "O", "note": "Its record lists doubts.", "r²SCAN": 2.05, "PBEsol": 1.93, "RPBE": 1.86}, {"member": "F", "note": "Its record lists doubts.", "r²SCAN": 2.16, "PBEsol": 2.05, "RPBE": 2.07}, {"member": "Cl", "note": "Its record lists doubts.", "r²SCAN": 2.99, "PBEsol": 2.7, "RPBE": 2.72}], "agreement": {"margin": 0.05, "all methods": {"on_each_member's_sign": {"agree": 6, "disagree": 0}, "on_each_pair's_order": {"agree": 14, "disagree": 1}}, "PBEsol against r²SCAN": {"on_each_member's_sign": {"agree": 6, "disagree": 0}, "on_each_pair's_order": {"agree": 14, "disagree": 0, "too_close_to_tell": 1}, "mean_difference": -0.0883, "mean_absolute_difference_as_percent_of_the_mean_size": 4.2, "mean_absolute_difference_in_changes_between_members_as_percent_of_their_mean_size": 14.8}, "RPBE against r²SCAN": {"on_each_member's_sign": {"agree": 6, "disagree": 0}, "on_each_pair's_order": {"agree": 14, "disagree": 0, "too_close_to_tell": 1}, "mean_difference": -0.163, "mean_absolute_difference_as_percent_of_the_mean_size": 7.8, "mean_absolute_difference_in_changes_between_members_as_percent_of_their_mean_size": 11.1}}}]}